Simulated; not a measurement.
{"formula": "CaLa2YRu", "space_group": "P4/mmm", "property": "electric field gradients and quadrupole couplings", "method": {"name": "r²SCAN", "program": "dft", "known_error": "In our tests on 74 crystals, 83 quadrupole couplings of various elements lay typically 10% from the measured ones, and within 25% four times in five, though small ones can be far off."}, "notes": ["The gradients are for atoms at rest. Vzz is the tensor's principal value of largest size. A coupling is the size of eQVzz/h, for the isotope's tabulated quadrupole moment Q (Stone, IAEA, INDC(NDS)-0833, 2021)."], "caution": "Some of these results are doubtful; see the notes after them.", "values": {"sites": {"Ca": {"Vzz_1e21_V_per_m2": 0.18, "asymmetry": 0.0, "isotope": "43Ca", "quadrupole_coupling_size_MHz": 0.175, "highest_NQR_line_MHz": 0.038}, "La": {"Vzz_1e21_V_per_m2": -3.5, "asymmetry": 0.75, "Vzz_axis": "along c", "isotope": "139La", "quadrupole_coupling_size_MHz": 17.4, "highest_NQR_line_MHz": 3.51}, "Y": {"Vzz_1e21_V_per_m2": -10.4, "asymmetry": 0.0}, "Ru": {"Vzz_1e21_V_per_m2": -2.34, "asymmetry": 0.0, "isotope": "101Ru", "quadrupole_coupling_size_MHz": 26.1, "highest_NQR_line_MHz": 7.82}}}, "structure": {"cell": {"a": 5.579, "c": 5.608}, "sites": [["Ca", "1a", 0, 0, 0], ["La", "2e", 0, 0.5, 0.5], ["Y", "1c", 0.5, 0.5, 0], ["Ru", "1d", 0.5, 0.5, 0.5]], "relaxed_in": "r²SCAN", "starting_structure": "a calculated one from the Alexandria database"}, "ground_state": {"method": "r²SCAN", "program": "dft", "energy_above_hull_meV_per_atom": 62, "magnetic_order": "none"}, "notes_on_the_results": {"notes": ["At Ca, Y and Ru, a coarser mesh of k-points may change the gradient by up to a quarter, or by 0.04 × 10²¹ V/m² where it is small."]}, "run_times": {"this_property": ["r²SCAN single point with electric field gradients, 2 runs (5 atoms): 20 s (1,024 k-points) and 32 s (2,304 k-points) on 4 vCPUs (AMD EPYC)."]}}